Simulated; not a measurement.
{"material": "amorphous Zr₈₆Sc₁₄ oxide", "family": "amorphous high-κ oxides", "design": {"base": "Zr", "second": "Sc", "second_percent": 14, "third": null, "third_percent": 0, "fourth": null, "fourth_percent": 0, "nitrogen": 0}, "nominal_atomic_percent": {"O": 65.87, "Sc": 4.78, "Zr": 29.35}, "method": "One cell of this glass, which learned potentials quenched from the melt and DFT then relaxed. One cell's values scatter about the glass's. Springs kept the hot anions from pairing. So fast a quench leaves more disorder than a real glass has, and the composition may really crystallise or unmix. VASP then calculated the cells in r²SCAN+rVV10 at one k-point, without spin. A cell counts as relaxed if no force is over 0.15 eV/Å. A learned potential proposes how the ions follow a strain or a field, and directions in which it slides are pinned. That can leave one cell's modulus a fifth too high. The moduli are Voigt's averages, an upper bound. Neighbours are counted within 1.32 times the cation's usual distance to its three nearest anions, and their means are over the cations. The mean bond length averages each kind of bond's median. The formation energy is from the elements' crystals and molecules, whose runs had their own cutoff and k-meshes, with no correction. The electrons' responses are plain r²SCAN's. The spectrum is of independent electrons on a finer mesh, with the empty bands raised by HSE06's shift. Tauc's line is fitted where α is 30,000 to 200,000 per cm, and no gap is given where it ends well below the cells' lowest transitions. The index is at 633 nm, from ε∞ in a finite field, with that spectrum's dispersion.", "check_against_measurements": {"summary": "Against measurements on dense films and bulk glasses of oxides and oxynitrides, this method's mean error, and its root-mean-square error in a change, were: density 1% low and 5% (45 cases); Young's modulus 18% low and 21% (29 cases); index 1% high and 3% (34 cases); dielectric constant κ 3% low and 37% (76 cases); Tauc gap 13% low and 23% (31 cases, and 1 with no value). Over amorphous materials of all sorts, they were 1% high and 2% for 50 bond lengths, and 1% high and 13% for 53 coordination numbers. No formation energy or thermal conductivity was compared.", "properties": {"density": {"bar": "met", "least_change_taken_as_resolved": "12%"}, "Young's modulus": {"bar": "missed, with an error in a change of 21% (23% among films), against a bar of 11% and 64% for predicting no change", "least_change_taken_as_resolved": "26%"}, "refractive index": {"bar": "missed, with an error in a change of 4.1% among films, against a bar of 3.5% and 19% for predicting no change", "least_change_taken_as_resolved": "7%"}, "dielectric constant κ": {"bar": "missed, with an error in a change of 37% (45% among films), against a bar of 15% and 90% for predicting no change", "least_change_taken_as_resolved": "57%"}, "Tauc gap": {"bar": "missed, with an error in a change of 23%, against a bar of 9% and 39% for predicting no change", "least_change_taken_as_resolved": "26%"}, "mean bond length": {"bar": "missed, with an error in a change of 2.7% among films, against a bar of 2% and 22% for predicting no change", "least_change_taken_as_resolved": "4%"}, "mean coordination number": {"bar": "missed, with an error in a change of 13% (15% among films), against a bar of 10% and 69% for predicting no change", "least_change_taken_as_resolved": "17%"}}}, "known_limit": "In the comparison with measurements, five of nine films with much La or Zr had a calculated κ of 1.6 to 1.8 times the measured one, though two of LaLuO₃ had a third too little. So a rise in κ that comes from adding either may not be real.", "atoms_in_the_cell": {"O": 64, "Sc": 4, "Zr": 29}, "density_g_per_cm3": 5.344, "youngs_modulus_gpa": 161.598, "mean_coordination": 6.545, "mean_bond_length_angstrom": 2.123, "formation_energy_ev_per_atom": -3.685, "static_dielectric_constant": 21.295, "refractive_index": 2.188, "tauc_gap_ev": 4.978, "bulk_modulus_gpa": 139.092, "shear_modulus_gpa": 61.85, "electronic_dielectric_constant": 4.624, "hse06_gap_between_levels_at_gamma_ev": 4.842, "failures": [], "structure_from_the_learned_potential": {"cubic_cell_side_angstrom": 10.622, "positions_angstrom": {"O": [[8.6, 3.012, 2.491], [2.503, 9.464, 1.796], [10.592, 0.137, 3.904], [4.853, 6.995, 9.77], [2.713, 3.526, 7.004], [0.706, 2.742, 5.391], [5.511, 4.66, 9.459], [9.905, 8.159, 7.017], [5.537, 3.037, 6.78], [6.831, 8.575, 8.274], [0.936, 0.627, 6.968], [0.994, 8.015, 4.105], [0.521, 9.28, 9.134], [4.221, 2.529, 9.333], [9.143, 8.42, 4.638], [2.03, 8.945, 6.271], [10.236, 6.452, 10.149], [1.214, 5.901, 2.542], [5.463, 0.881, 4.315], [7.253, 6.805, 6.542], [5.614, 3.888, 1.821], [3.155, 5.762, 4.889], [1.918, 7.324, 0.573], [3.158, 4.758, 0.273], [10.387, 5.275, 5.147], [9.212, 0.761, 9.798], [9.83, 5.619, 7.639], [4.464, 5.661, 7.246], [7.085, 8.782, 1.982], [8.715, 0.317, 1.602], [3.961, 8.259, 4.177], [7.817, 1.908, 7.511], [6.602, 8.938, 4.555], [8.164, 5.962, 4.177], [6.203, 3.336, 4.236], [8.444, 8.911, 10.328], [1.57, 5.096, 8.93], [5.882, 1.065, 1.425], [10.54, 3.815, 0.121], [0.439, 2.348, 2.538], [8.498, 3.284, 5.345], [3.576, 2.94, 4.425], [0.652, 0.693, 0.723], [2.754, 0.359, 4.359], [9.186, 5.671, 1.927], [3.298, 1.685, 1.719], [5.664, 5.775, 4.15], [7.724, 6.162, 9.807], [9.748, 8.346, 2.004], [1.464, 6.375, 6.81], [7.494, 4.571, 7.841], [6.208, 0.872, 9.353], [5.377, 9.463, 10.522], [8.124, 0.895, 4.244], [4.263, 7.205, 1.781], [6.336, 10.532, 6.559], [3.738, 0.438, 6.894], [6.685, 6.255, 1.739], [9.115, 10.452, 6.478], [3.425, 10.262, 9.472], [10.269, 3.154, 8.006], [8.028, 3.138, 10.151], [4.67, 8.553, 6.805], [2.61, 7.899, 8.589]], "Sc": [[5.022, 5.488, 0.688], [4.339, 1.042, 0.049], [2.109, 9.943, 8.019], [10.237, 9.694, 0.218]], "Zr": [[3.519, 8.319, 10.448], [9.669, 2.153, 0.864], [5.755, 7.516, 3.245], [8.411, 9.737, 3.26], [6.416, 2.892, 8.732], [7.335, 4.595, 2.864], [4.595, 4.442, 5.352], [0.2, 9.405, 5.561], [5.32, 9.924, 8.263], [7.774, 8.826, 6.42], [9.778, 2.175, 4.081], [1.71, 0.641, 2.475], [4.951, 2.232, 2.86], [0.509, 7.277, 8.407], [2.467, 1.778, 5.82], [0.817, 4.421, 6.783], [6.292, 6.402, 8.359], [9.655, 1.212, 7.907], [6.888, 1.855, 5.64], [2.412, 7.63, 2.726], [4.54, 9.98, 5.225], [10.107, 6.598, 3.557], [8.338, 7.221, 0.847], [7.154, 10.388, 0.297], [8.497, 5.228, 6.072], [9.165, 4.655, 9.349], [3.184, 7.184, 6.28], [1.225, 5.373, 0.537], [3.498, 4.354, 8.809]]}}, "structure_relaxed_by_dft": {"cubic_cell_side_angstrom": 10.615, "positions_angstrom": {"O": [[8.591, 3.001, 2.482], [2.478, 9.461, 1.789], [10.568, 0.123, 3.878], [4.839, 6.996, 9.748], [2.71, 3.535, 7.0], [0.706, 2.715, 5.398], [5.502, 4.662, 9.448], [9.959, 8.198, 7.029], [5.517, 3.018, 6.775], [6.836, 8.586, 8.28], [0.93, 0.606, 6.976], [1.004, 8.004, 4.121], [0.563, 9.249, 9.187], [4.211, 2.531, 9.351], [9.145, 8.411, 4.647], [2.089, 8.967, 6.238], [10.206, 6.436, 10.158], [1.198, 5.902, 2.543], [5.434, 0.869, 4.323], [7.265, 6.818, 6.543], [5.635, 3.883, 1.805], [3.145, 5.752, 4.87], [1.898, 7.319, 0.57], [3.152, 4.764, 0.281], [10.364, 5.268, 5.128], [9.211, 0.758, 9.784], [9.808, 5.641, 7.624], [4.464, 5.658, 7.233], [7.107, 8.771, 1.982], [8.725, 0.307, 1.591], [3.961, 8.248, 4.155], [7.801, 1.907, 7.508], [6.597, 8.932, 4.561], [8.137, 5.99, 4.173], [6.198, 3.326, 4.23], [8.467, 8.897, 10.321], [1.552, 5.116, 8.927], [5.893, 1.052, 1.426], [10.53, 3.808, 0.101], [0.439, 2.356, 2.54], [8.484, 3.282, 5.337], [3.58, 2.923, 4.431], [0.655, 0.703, 0.724], [2.731, 0.353, 4.37], [9.163, 5.647, 1.933], [3.314, 1.669, 1.729], [5.648, 5.765, 4.139], [7.698, 6.163, 9.805], [9.766, 8.326, 2.014], [1.455, 6.378, 6.793], [7.477, 4.572, 7.828], [6.199, 0.866, 9.342], [5.371, 9.453, 10.531], [8.104, 0.902, 4.217], [4.26, 7.207, 1.765], [6.326, 10.529, 6.555], [3.733, 0.427, 6.911], [6.674, 6.262, 1.731], [9.097, 10.464, 6.446], [3.426, 10.252, 9.469], [10.244, 3.175, 7.985], [8.006, 3.143, 10.142], [4.692, 8.522, 6.796], [2.616, 7.89, 8.561]], "Sc": [[5.023, 5.484, 0.693], [4.328, 1.023, 0.059], [2.11, 9.922, 8.024], [10.264, 9.667, 0.26]], "Zr": [[3.507, 8.314, 10.449], [9.658, 2.153, 0.853], [5.77, 7.514, 3.247], [8.43, 9.74, 3.256], [6.404, 2.888, 8.728], [7.347, 4.596, 2.852], [4.587, 4.432, 5.345], [0.232, 9.406, 5.548], [5.315, 9.915, 8.256], [7.763, 8.842, 6.408], [9.768, 2.174, 4.082], [1.712, 0.654, 2.483], [4.974, 2.226, 2.852], [0.515, 7.262, 8.423], [2.482, 1.777, 5.84], [0.807, 4.429, 6.76], [6.279, 6.413, 8.349], [9.643, 1.222, 7.89], [6.874, 1.84, 5.635], [2.407, 7.611, 2.719], [4.515, 9.955, 5.228], [10.087, 6.611, 3.559], [8.34, 7.209, 0.837], [7.162, 10.369, 0.283], [8.469, 5.228, 6.064], [9.149, 4.662, 9.332], [3.18, 7.177, 6.272], [1.214, 5.359, 0.544], [3.49, 4.359, 8.81]]}}, "run_times": ["melt and quench on the learned potential PET-MAD-S 1.6 (with VASP's single points, to correct its pressure), 6 runs (97 to 102 atoms): 3,798 to 9,732 s each on 4 vCPUs (AMD EPYC, Intel Xeon).", "r²SCAN+rVV10 relaxation in VASP, 6 runs (97 to 102 atoms): 397 to 1,967 s each on 16 vCPUs (AMD EPYC).", "r²SCAN response to a field in VASP, 4 runs (97 to 102 atoms): 1,057 to 2,694 s each on 16 vCPUs (AMD EPYC, Intel Xeon).", "r²SCAN+rVV10 force constants in VASP, 4 runs (97 to 102 atoms): 706 to 767 s each on 16 vCPUs (AMD EPYC, Intel Xeon).", "r²SCAN+rVV10 elastic constants in VASP, 6 runs (97 to 102 atoms): 530 to 1,665 s each on 16 vCPUs (AMD EPYC, Intel Xeon).", "HSE06 levels in VASP, 4 runs (97 to 102 atoms): 190 to 307 s each on 16 vCPUs (AMD EPYC, Intel Xeon).", "r²SCAN optical spectrum in VASP, 4 runs (97 to 102 atoms): 626 to 1,267 s each on 16 vCPUs (AMD EPYC, Intel Xeon)."]}